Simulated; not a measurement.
{"material": "amorphous Si₀.₆Al₀.₄O₁.₈ on monolayer WSe₂", "family": "amorphous insulators on monolayer channels", "design": {"channel": "WSe2", "host": "Si", "guest": "Al", "share": 0.4, "nitrogen": 0}, "what": "one periodic stack of amorphous Si₀.₆Al₀.₄O₁.₈ and monolayer WSe₂, with two interfaces", "formula": "Al20W12H8O94Se24Si30", "method": "A stack is periodic, with one perfect trigonal prismatic sheet of 12 formula units between the two faces of a film of the insulator. The film was melted and quenched alone by the learned potential PET-MAD, with every mass set to 25 u, and four hydrogens on each face, which extra anions balance (two H₂O in an oxide). Restraints kept it within 21 Å, the anions apart, and each hydrogen on an anion near its face. That potential, with D3's dispersion, laid the sheet on the film and set the stack's height. Then r²SCAN+rVV10 relaxed its atoms for up to about eight steps at Γ, and r²SCAN at one other k-point lined up the sheet and the film's middle by the potentials at their atoms. The insulator's edges are medians over 6 cells of the glass alone, which PET-MAD quenched and r²SCAN relaxed. They are from PBE0 with 1/ε∞ of exact exchange, in one snapshot of PET-MAD's zero-point and 300 K vibrations. The sheet is cut from the 2H crystal, as r²SCAN+rVV10 relaxes that. Its edges are the free sheet's in HSE06, each moved as spin–orbit coupling moves r²SCAN's. The code is our DFT code, but for the crystal, the spin–orbit shifts and the glass's ε∞, which are VASP's.", "check_against_measurements": {"summary": "This method failed its check, against 20 barriers for holes by photoemission on MoS₂ and WS₂ of one or more layers. A change of insulator was 1.31 eV off (root mean square), where 0.5 was allowed and predicting no change gives 1.28. The values were 1.0 eV off, and the worst, one each of TiO₂ and ZnO, 2.5 eV. Three changes of channel on silica were 0.95 eV off, against 0.57. Six conduction edges by internal photoemission were from 0.4 eV too low to 1.4 eV too high. These figures are from before hydrogen was tethered to the anions in the melt. The channel's gap, which the barrier for electrons subtracts, is unchecked, as are the density, the permittivity and the bonds.", "properties": {}}, "caveats": ["The barriers rest on the dipoles of the film's faces, which the potential and the assumed amount of hydrogen set, and the standard errors leave that out. The potential feels no long-range field, and nothing keeps a film unpolarised. So a stack's barriers are for the film's middle, between faces whose own can differ by 2 eV. An insulator that is grown on a sheet may meet it quite differently, and its screening of the sheet's gap isn't included.", "A stack has a gap if r²SCAN gives it over 0.3 eV at its one k-point. The others are averaged in, and the mean is unsound if they are the majority.", "By our own rule, a cell is partly crystallised if its cations' strongest Bragg peak is over half a perfect crystal's. Glassy ones have 0.15 to 0.4 of it, and some lie between.", "The hybrid's gaps of these glasses can miss those of real films by about 2 eV either way. Silica's is 9.9 eV against a measured 8.9 (Afanas'ev and Stesmans, 2000).", "The quick quench leaves defects in some films, such as molecules of water, or silicon with under four anions."], "against_photoemission": "This very pair wasn't compared. In the check's SiO₂ on multilayer WSe₂, the insulator's conduction edge over the channel's valence edge is 0.41 eV below one group's measured value. This design may miss by another amount.", "this_stack": {"electron_barrier_ev": 0.788, "hole_barrier_ev": 6.159, "r2scan_gap_at_one_k_point_ev": 1.999}, "mean_of_all_stacks": {"electron_barrier_ev": 1.745, "hole_barrier_ev": 5.201, "percent_with_a_gap": 100.0}, "partly_crystallised": false, "strongest_bragg_peak_of_the_cations": 0.196, "closest_pair_across_without_hydrogen": {"atoms": "Se–O", "angstrom": 3.02}, "hydrogens_on_no_anion": 0, "oxygens_with_two_or_more_hydrogens": 1, "silicons_with_under_four_anions": 0, "quench_ps": 13.8, "structure_from_learned_potential": {"lattice_angstrom": [[11.424, 0.0, 0.0], [-5.712, 9.894, 0.0], [0.0, 0.0, 27.018]], "sites_fractional": [["W", 0.1675, 0.6683, 0.0641], ["Se", 0.834, 0.334, 0.002], ["Se", 0.8347, 0.3349, 0.1245], ["W", 0.335, 0.0022, 0.0642], ["Se", 0.0011, 0.6693, 0.0025], ["Se", 0.9999, 0.6671, 0.1253], ["W", 0.1678, 0.1696, 0.0641], ["Se", 0.8325, 0.8359, 0.0049], ["Se", 0.8342, 0.8339, 0.1272], ["W", 0.3343, 0.5017, 0.0645], ["Se", 0.9998, 0.1668, 0.003], ["Se", 0.0025, 0.17, 0.1265], ["W", 0.501, 0.8345, 0.0651], ["Se", 0.168, 0.5017, 0.0026], ["Se", 0.1669, 0.5018, 0.1257], ["W", 0.5009, 0.3351, 0.0641], ["Se", 0.1672, 0.0013, 0.0028], ["Se", 0.1675, 0.0028, 0.125], ["W", 0.6663, 0.6677, 0.0654], ["Se", 0.3344, 0.3354, 0.0024], ["Se", 0.3346, 0.3354, 0.1259], ["W", 0.8342, 0.0021, 0.0661], ["Se", 0.5012, 0.6686, 0.0031], ["Se", 0.4997, 0.6676, 0.1268], ["W", 0.6675, 0.1675, 0.0643], ["Se", 0.3354, 0.8353, 0.0028], ["Se", 0.3334, 0.8347, 0.1257], ["W", 0.8336, 0.5012, 0.0636], ["Se", 0.5013, 0.1683, 0.0025], ["Se", 0.5014, 0.1688, 0.126], ["W", 0.0002, 0.8348, 0.0647], ["Se", 0.667, 0.5026, 0.0026], ["Se", 0.6678, 0.5005, 0.1258], ["W", 0.0011, 0.3344, 0.0639], ["Se", 0.6686, 0.0005, 0.0042], ["Se", 0.6666, 0.0017, 0.1271], ["O", 0.4225, 0.7873, 0.8711], ["Al", 0.2294, 0.0252, 0.5489], ["O", 0.634, 0.4004, 0.3808], ["O", 0.1142, 0.9411, 0.6015], ["O", 0.6192, 0.2456, 0.2991], ["O", 0.869, 0.8211, 0.3646], ["O", 0.3414, 0.0468, 0.788], ["O", 0.1443, 0.289, 0.8591], ["O", 0.0762, 0.2706, 0.4888], ["O", 0.9053, 0.8189, 0.9021], ["O", 0.8221, 0.8569, 0.7275], ["O", 0.2292, 0.5255, 0.4418], ["O", 0.4459, 0.5341, 0.4136], ["O", 0.7486, 0.3697, 0.4617], ["Al", 0.3141, 0.3074, 0.723], ["Si", 0.4445, 0.1653, 0.6819], ["O", 0.1082, 0.3772, 0.6497], ["O", 0.082, 0.9647, 0.7295], ["Si", 0.7059, 0.3438, 0.3437], ["O", 0.1466, 0.5185, 0.7457], ["Si", 0.7936, 0.2762, 0.8003], ["O", 0.1432, 0.9324, 0.8617], ["Si", 0.4981, 0.9495, 0.8696], ["Al", 0.9828, 0.1757, 0.8392], ["Si", 0.3138, 0.8088, 0.5622], ["O", 0.1029, 0.2006, 0.5842], ["Si", 0.7583, 0.2205, 0.5936], ["O", 0.9273, 0.8359, 0.8056], ["O", 0.0436, 0.6081, 0.2562], ["O", 0.3334, 0.2193, 0.8666], ["O", 0.3394, 0.4592, 0.6999], ["O", 0.6285, 0.7097, 0.6773], ["O", 0.9644, 0.0805, 0.7852], ["O", 0.5878, 0.8876, 0.5201], ["Si", 0.2839, 0.3081, 0.8364], ["Al", 0.0341, 0.5951, 0.535], ["Si", 0.8988, 0.5823, 0.6879], ["Si", 0.1968, 0.3094, 0.6291], ["Al", 0.0424, 0.7631, 0.6065], ["O", 0.0563, 0.4628, 0.5216], ["O", 0.0728, 0.0281, 0.3537], ["O", 0.1936, 0.2021, 0.6723], ["O", 0.8651, 0.2296, 0.8406], ["Al", 0.7231, 0.2219, 0.2596], ["O", 0.7333, 0.8505, 0.2661], ["O", 0.877, 0.1952, 0.5701], ["Si", 0.0947, 0.421, 0.4693], ["Si", 0.1475, 0.7669, 0.268], ["Al", 0.4537, 0.3279, 0.5894], ["O", 0.9281, 0.817, 0.4825], ["O", 0.9332, 0.9909, 0.647], ["Si", 0.811, 0.287, 0.4335], ["Si", 0.4694, 0.5008, 0.47], ["O", 0.0563, 0.6852, 0.4829], ["Si", 0.9749, 0.729, 0.4473], ["O", 0.6359, 0.2225, 0.8134], ["O", 0.6894, 0.5468, 0.8315], ["O", 0.7799, 0.1601, 0.4678], ["O", 0.1628, 0.8501, 0.2164], ["O", 0.6504, 0.0239, 0.8934], ["O", 0.4495, 0.7593, 0.436], ["Si", 0.8815, 0.5132, 0.2621], ["O", 0.6724, 0.9746, 0.6983], ["O", 0.4118, 0.7066, 0.7517], ["O", 0.9064, 0.6191, 0.572], ["Si", 0.9739, 0.9726, 0.482], ["O", 0.8385, 0.6075, 0.4251], ["Si", 0.1127, 0.4928, 0.6855], ["Si", 0.7105, 0.9609, 0.297], ["Al", 0.8376, 0.5592, 0.8078], ["O", 0.4412, 0.8526, 0.6006], ["Al", 0.7265, 0.678, 0.7239], ["O", 0.4482, 0.2766, 0.718], ["O", 0.6211, 0.0934, 0.574], ["O", 0.9697, 0.663, 0.8467], ["O", 0.2482, 0.2583, 0.7799], ["Al", 0.2276, 0.9438, 0.7417], ["O", 0.4156, 0.466, 0.8354], ["O", 0.7534, 0.2561, 0.3779], ["O", 0.3113, 0.9371, 0.5404], ["O", 0.4916, 0.224, 0.6281], ["O", 0.4198, 0.0262, 0.8828], ["Si", 0.3621, 0.6143, 0.406], ["O", 0.5095, 0.6335, 0.5046], ["O", 0.7871, 0.3673, 0.5779], ["O", 0.7202, 0.9383, 0.6053], ["O", 0.9321, 0.022, 0.4322], ["O", 0.2899, 0.7999, 0.2877], ["Al", 0.106, 0.0199, 0.6629], ["O", 0.2425, 0.647, 0.6732], ["O", 0.8036, 0.5877, 0.239], ["Al", 0.2082, 0.242, 0.5221], ["O", 0.8403, 0.4741, 0.3204], ["O", 0.2274, 0.793, 0.7496], ["O", 0.8941, 0.0418, 0.8873], ["Al", 0.3054, 0.0615, 0.854], ["O", 0.7926, 0.204, 0.7474], ["Si", 0.9516, 0.9465, 0.7646], ["O", 0.6153, 0.4604, 0.5737], ["O", 0.3383, 0.3765, 0.4928], ["O", 0.7651, 0.5163, 0.6526], ["O", 0.5974, 0.478, 0.4697], ["Si", 0.9949, 0.8112, 0.8554], ["O", 0.562, 0.8953, 0.319], ["Si", 0.7014, 0.466, 0.434], ["Si", 0.2589, 0.6781, 0.7336], ["O", 0.572, 0.5725, 0.7544], ["Al", 0.4861, 0.7766, 0.8127], ["Si", 0.5928, 0.9392, 0.5761], ["O", 0.4541, 0.6865, 0.2525], ["O", 0.8343, 0.6094, 0.7389], ["Si", 0.9166, 0.9824, 0.3722], ["Al", 0.5117, 0.0906, 0.7815], ["O", 0.1546, 0.7106, 0.5823], ["O", 0.8992, 0.0147, 0.5255], ["Si", 0.0295, 0.8656, 0.354], ["O", 0.9685, 0.4907, 0.6813], ["O", 0.0002, 0.7341, 0.6678], ["Al", 0.4087, 0.7531, 0.3032], ["Al", 0.9011, 0.1671, 0.5052], ["O", 0.5258, 0.9523, 0.8055], ["Si", 0.5673, 0.5704, 0.8173], ["O", 0.8672, 0.4337, 0.7913], ["O", 0.2921, 0.0264, 0.6831], ["Al", 0.9143, 0.0632, 0.591], ["O", 0.5996, 0.7238, 0.8256], ["Al", 0.473, 0.6126, 0.7119], ["O", 0.8266, 0.0275, 0.342], ["Si", 0.7572, 0.4879, 0.5927], ["O", 0.3276, 0.1974, 0.5532], ["O", 0.3455, 0.3924, 0.6064], ["O", 0.5447, 0.1127, 0.7127], ["Si", 0.4712, 0.7492, 0.4942], ["O", 0.3343, 0.6348, 0.351], ["O", 0.1325, 0.0587, 0.5011], ["O", 0.7448, 0.088, 0.2602], ["Al", 0.7495, 0.8944, 0.6695], ["O", 0.7645, 0.2127, 0.6528], ["O", 0.3294, 0.7143, 0.522], ["Si", 0.6995, 0.124, 0.7018], ["O", 0.834, 0.3727, 0.2326], ["O", 0.9746, 0.3801, 0.4297], ["O", 0.0777, 0.8227, 0.4042], ["O", 0.0646, 0.8115, 0.3059], ["H", 0.8062, 0.662, 0.2568], ["H", 0.3982, 0.5934, 0.2436], ["H", 0.2423, 0.938, 0.2165], ["H", 0.6443, 0.775, 0.2567], ["H", 0.9027, 0.9607, 0.8941], ["H", 0.7067, 0.1168, 0.8819], ["H", 0.7978, 0.0145, 0.8909], ["H", 0.8162, 0.7407, 0.9047]]}, "structure_after_r2scan": {"lattice_angstrom": [[11.424, 0.0, 0.0], [-5.712, 9.894, 0.0], [0.0, 0.0, 27.018]], "sites_fractional": [["W", 0.1823, 0.7255, 0.0645], ["Se", 0.8486, 0.3919, 0.0021], ["Se", 0.8497, 0.3952, 0.1252], ["W", 0.3492, 0.0592, 0.0645], ["Se", 0.0165, 0.7258, 0.0025], ["Se", 0.0132, 0.7235, 0.1256], ["W", 0.1822, 0.2261, 0.0644], ["Se", 0.8482, 0.8932, 0.0034], ["Se", 0.8488, 0.8915, 0.1266], ["W", 0.3493, 0.5599, 0.0642], ["Se", 0.0154, 0.2258, 0.0027], ["Se", 0.0169, 0.2277, 0.1268], ["W", 0.5159, 0.8923, 0.065], ["Se", 0.1825, 0.5593, 0.0024], ["Se", 0.1824, 0.5594, 0.1264], ["W", 0.515, 0.3926, 0.0638], ["Se", 0.1827, 0.0593, 0.0025], ["Se", 0.182, 0.059, 0.1262], ["W", 0.6809, 0.7256, 0.0643], ["Se", 0.3482, 0.3927, 0.0022], ["Se", 0.3493, 0.393, 0.126], ["W", 0.8504, 0.0605, 0.0655], ["Se", 0.5154, 0.7269, 0.0023], ["Se", 0.5155, 0.7255, 0.1267], ["W", 0.6821, 0.2273, 0.0647], ["Se", 0.3497, 0.8923, 0.0029], ["Se", 0.3488, 0.892, 0.1263], ["W", 0.8478, 0.5593, 0.0633], ["Se", 0.5154, 0.2254, 0.0024], ["Se", 0.5152, 0.2268, 0.1263], ["W", 0.0158, 0.8922, 0.0644], ["Se", 0.681, 0.5597, 0.0017], ["Se", 0.6815, 0.5592, 0.1255], ["W", 0.016, 0.3929, 0.0642], ["Se", 0.6839, 0.0607, 0.0046], ["Se", 0.6827, 0.0608, 0.1271], ["O", 0.4146, 0.773, 0.8665], ["Al", 0.2343, 0.0152, 0.5495], ["O", 0.6368, 0.3873, 0.3769], ["O", 0.1189, 0.9331, 0.6022], ["O", 0.6344, 0.235, 0.297], ["O", 0.8471, 0.7845, 0.3737], ["O", 0.3686, 0.0625, 0.7833], ["O", 0.1467, 0.2899, 0.8542], ["O", 0.0607, 0.2424, 0.4874], ["O", 0.9864, 0.8673, 0.8999], ["O", 0.8163, 0.8511, 0.7266], ["O", 0.2025, 0.5006, 0.4421], ["O", 0.422, 0.5158, 0.4128], ["O", 0.6935, 0.3079, 0.4608], ["Al", 0.316, 0.2994, 0.7211], ["Si", 0.4379, 0.1517, 0.6807], ["O", 0.1085, 0.37, 0.6493], ["O", 0.0732, 0.9534, 0.7309], ["Si", 0.7178, 0.3372, 0.3411], ["O", 0.1469, 0.5142, 0.7452], ["Si", 0.7994, 0.276, 0.7968], ["O", 0.1561, 0.9231, 0.8244], ["Si", 0.4909, 0.9346, 0.8683], ["Al", 0.9844, 0.1764, 0.8368], ["Si", 0.3132, 0.7958, 0.5645], ["O", 0.101, 0.1916, 0.5837], ["Si", 0.7605, 0.2071, 0.5874], ["O", 0.9057, 0.8308, 0.8072], ["O", 0.0496, 0.603, 0.2524], ["O", 0.3189, 0.2016, 0.8671], ["O", 0.3349, 0.4507, 0.7004], ["O", 0.6264, 0.7016, 0.6759], ["O", 0.9631, 0.08, 0.7828], ["O", 0.5822, 0.8702, 0.5204], ["Si", 0.2831, 0.2981, 0.8347], ["Al", 0.039, 0.5745, 0.5405], ["Si", 0.8948, 0.5719, 0.6869], ["Si", 0.1953, 0.2992, 0.6289], ["Al", 0.0421, 0.7546, 0.6066], ["O", 0.0746, 0.4483, 0.532], ["O", 0.0514, 0.9892, 0.3607], ["O", 0.189, 0.1918, 0.6724], ["O", 0.871, 0.2319, 0.8369], ["Al", 0.7374, 0.1991, 0.2616], ["O", 0.7085, 0.8106, 0.2779], ["O", 0.8689, 0.1721, 0.5613], ["Si", 0.0814, 0.3984, 0.4764], ["Si", 0.1371, 0.7612, 0.2691], ["Al", 0.4507, 0.3134, 0.5883], ["O", 0.9287, 0.7877, 0.4858], ["O", 0.9327, 0.9802, 0.6459], ["Si", 0.7877, 0.2551, 0.4353], ["Si", 0.452, 0.482, 0.468], ["O", 0.0566, 0.6556, 0.4864], ["Si", 0.9664, 0.6899, 0.4515], ["O", 0.6426, 0.2216, 0.8102], ["O", 0.6855, 0.5321, 0.8287], ["O", 0.7596, 0.1166, 0.4606], ["O", 0.1547, 0.8556, 0.221], ["O", 0.6393, 0.003, 0.8948], ["O", 0.4272, 0.7383, 0.4384], ["Si", 0.8921, 0.4904, 0.2592], ["O", 0.6748, 0.9703, 0.6968], ["O", 0.4119, 0.6998, 0.7499], ["O", 0.9079, 0.6059, 0.5733], ["Si", 0.9701, 0.9414, 0.4861], ["O", 0.8245, 0.5625, 0.437], ["Si", 0.1148, 0.4872, 0.6849], ["Si", 0.6923, 0.93, 0.3044], ["Al", 0.8356, 0.5522, 0.8057], ["O", 0.4421, 0.8453, 0.6025], ["Al", 0.7235, 0.6725, 0.7236], ["O", 0.4536, 0.2768, 0.7119], ["O", 0.6172, 0.0824, 0.571], ["O", 0.9696, 0.6628, 0.8425], ["O", 0.2547, 0.2436, 0.7783], ["Al", 0.2205, 0.9399, 0.7524], ["O", 0.4155, 0.4534, 0.8342], ["O", 0.7692, 0.2542, 0.3764], ["O", 0.3106, 0.9219, 0.5404], ["O", 0.4764, 0.1973, 0.6248], ["O", 0.4103, 0.0102, 0.88], ["Si", 0.3362, 0.5951, 0.4075], ["O", 0.5077, 0.6185, 0.5021], ["O", 0.7909, 0.3561, 0.5734], ["O", 0.7179, 0.9299, 0.6047], ["O", 0.9171, 0.9928, 0.4391], ["O", 0.2771, 0.8013, 0.2935], ["Al", 0.1081, 0.0083, 0.6649], ["O", 0.2442, 0.6419, 0.6727], ["O", 0.7954, 0.535, 0.2301], ["Al", 0.1977, 0.2238, 0.5214], ["O", 0.8505, 0.469, 0.3183], ["O", 0.2313, 0.7909, 0.75], ["O", 0.9029, 0.0471, 0.886], ["Al", 0.3156, 0.0604, 0.8464], ["O", 0.794, 0.2039, 0.7428], ["Si", 0.9438, 0.9416, 0.7639], ["O", 0.6144, 0.4432, 0.5725], ["O", 0.3201, 0.3672, 0.4943], ["O", 0.7612, 0.4951, 0.6517], ["O", 0.5681, 0.4427, 0.4651], ["Si", 0.0068, 0.8152, 0.8459], ["O", 0.5451, 0.877, 0.3263], ["Si", 0.6779, 0.4274, 0.4343], ["Si", 0.259, 0.6745, 0.7332], ["O", 0.5686, 0.564, 0.7529], ["Al", 0.4878, 0.7689, 0.8102], ["Si", 0.5903, 0.9287, 0.5755], ["O", 0.4337, 0.6766, 0.2575], ["O", 0.8305, 0.6029, 0.7375], ["Si", 0.8967, 0.9467, 0.3788], ["Al", 0.5283, 0.0862, 0.7772], ["O", 0.1553, 0.7005, 0.5857], ["O", 0.8948, 0.984, 0.5286], ["Si", 0.0048, 0.8258, 0.3579], ["O", 0.9713, 0.4865, 0.6797], ["O", 0.9904, 0.7249, 0.6668], ["Al", 0.3885, 0.7435, 0.3073], ["Al", 0.8837, 0.1194, 0.4955], ["O", 0.5318, 0.9459, 0.8044], ["Si", 0.5658, 0.5599, 0.8159], ["O", 0.8728, 0.4336, 0.7869], ["O", 0.2833, 0.0179, 0.6878], ["Al", 0.9149, 0.054, 0.5901], ["O", 0.598, 0.7132, 0.8241], ["Al", 0.4704, 0.6041, 0.7102], ["O", 0.8071, 0.9941, 0.3504], ["Si", 0.7575, 0.4729, 0.5915], ["O", 0.3254, 0.1881, 0.5501], ["O", 0.3458, 0.3792, 0.6076], ["O", 0.549, 0.1072, 0.7082], ["Si", 0.4636, 0.7313, 0.4952], ["O", 0.3064, 0.6206, 0.3536], ["O", 0.1289, 0.0376, 0.502], ["O", 0.7393, 0.0549, 0.2658], ["Al", 0.7485, 0.8866, 0.668], ["O", 0.773, 0.2029, 0.647], ["O", 0.3273, 0.6953, 0.5269], ["Si", 0.7039, 0.1207, 0.6969], ["O", 0.8636, 0.346, 0.2375], ["O", 0.9443, 0.3648, 0.4479], ["O", 0.0573, 0.7748, 0.4047], ["O", 0.0334, 0.7793, 0.3068], ["H", 0.7898, 0.6106, 0.2432], ["H", 0.3716, 0.5902, 0.2436], ["H", 0.2331, 0.9441, 0.2225], ["H", 0.6191, 0.7417, 0.2659], ["H", 0.9319, 0.9825, 0.8965], ["H", 0.6816, 0.0997, 0.8993], ["H", 0.805, 0.0081, 0.8902], ["H", 0.9237, 0.7973, 0.9221]]}, "definitions": "The barrier for holes is the channel's valence edge less the insulator's, and that for electrons is the insulator's conduction edge less the channel's. By our own rule, the glass's valence edge passes over one filled level for every 20 anions, which in oxides usually puts it 0.2 to 0.7 eV under the highest, and with nitrogen can put it further. Its conduction edge passes over up to as many empty levels that are spread over fewer than ten atoms.", "run_times": ["r²SCAN and HSE06 on the channel in our DFT code, 2 runs (3 to 12 atoms): 24 to 45 s each on 16 vCPUs (AMD EPYC, Intel Xeon).", "melt, quench and vibrations of the glass with PET-MAD, 6 runs (112 atoms): 2,626 to 3,510 s each on 4 vCPUs (AMD EPYC).", "r²SCAN relaxation of the glass in our DFT code, 6 runs (112 atoms): 91 to 248 s each on 16 vCPUs (AMD EPYC, Intel Xeon).", "levels of the glass in our DFT code, once with HSE06 and twice with dielectric-dependent PBE0, 6 runs (112 atoms): 170 to 353 s each on 16 vCPUs (AMD EPYC, Intel Xeon).", "melt and quench of the film with PET-MAD, 16 runs (152 atoms): 1,633 to 2,027 s each on 4 vCPUs (AMD EPYC).", "relaxation of the sheet on the film with PET-MAD and D3, 16 runs (188 atoms): 187 to 802 s each on 4 vCPUs (AMD EPYC, Intel Xeon).", "r²SCAN+rVV10 relaxation of the stack in our DFT code, 16 runs (188 atoms): 64 to 262 s each on 16 vCPUs (AMD EPYC, Intel Xeon)."]}